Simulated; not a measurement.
{"step": "SiI2CH3* → CH3* + SiI2*", "face": "PtSi(011)", "about": "Part of a network of reactions for the thermal atomic layer deposition of PtSi on itself. The slab was cut from the crystal at rev-vdW-DF2's lattice (a = 5.657, b = 3.626, c = 5.967 Å), and is 8.2 Å thick, with its lowest 50% of atoms held and Si outermost. In rev-vdW-DF2 it had the lowest surface energy of 37 endings of 9 low-index faces that aren't polar, each in its smallest cell, at chemical potentials midway between those of the film's equilibria with its two neighbouring solids. In rev-vdW-DF2's tests of this slab with Cl, CO and an adatom, a finer k-mesh than the energies' moved an energy of adsorption by up to 0.02 eV (1.4%), and more held layers by 0.11 eV (9.7%), where the percentages are of those energies' mean size.", "method": "Plane-wave PAW DFT in our DFT code. rev-vdW-DF2 made the structures and vibrations, from starts that learned potentials proposed, and r²SCAN+rVV10, optB88-vdW and RPBE are single points on those structures. optB88-vdW is close kin to rev-vdW-DF2, so their agreement shows little, and RPBE has no dispersion, so it binds large fragments too weakly. A star marks what is adsorbed. Each fragment is alone in its cell on a clean face, where a film that grows is crowded and rough. Energies are electronic, with no zero-point energy unless they say so. The slab is Pt48Si48, with its lowest 48 atoms held, in a cell of 1.58 nm² by 25 Å, with a dipole correction. Its k-mesh is 2×2 shifted for structures and 2×2 shifted for energies, which are extrapolated from a Gaussian smearing of 0.2 eV. Each energy had a search for lower electronic states. rev-vdW-DF2's also tested for a magnet, and the other methods have spin only where it found one. Wavenumbers are with the slab held still, so by the reduced mass the stretch of a bond to one of its atoms is too low, by up to about half where that atom is much the lighter. Reactants and products are each at their lowest found, and apart, from runs that aren't among those timed here. Atoms count as bonded within 1.22 times the sum of their covalent radii plus 0.1 Å, and hollows of different stacking aren't told apart.", "search": "The learned potential PET-MAD began 18 scans and 40 guesses with the bonds half made, and refined the lowest, which it also tried at 24 other places. Another learned potential climbed from 32 copies of the lowest tops. DFT tried 3 of the lowest paths, and a lower one may exist. Moves between sites and conformers are taken to be faster than the step. One calculator jumped between all these structures, which is the likely cause of any warning on its trajectory's energy.", "known_errors": ["Against 15 barriers of small molecules on Ru, Rh, Ir and NiAl, derived from measurements (three are those of functionals that match molecular beams, one of them RPBE), the mean absolute error was 0.41 eV (46% of the mean size) in rev-vdW-DF2, 0.50 (55%) in r²SCAN+rVV10, 0.35 (39%) in optB88-vdW and 0.16 (18%) in RPBE. On average rev-vdW-DF2 put the 7 from the gas 0.56 eV (77%) too low, the 5 splittings on the surface 0.29 eV (31%) too low and the 3 recombinations 0.28 eV (22%) too high. In rev-vdW-DF2, 29 differences between them of over 0.2 eV (0.87 on average) were 58% off, and 86% had the right sign. So rev-vdW-DF2 missed our pass mark (0.2 eV and 25%, with differences under 50% off and 85% right in sign). RPBE met it. Trends between faces are barely tested. No measured case had a halogen, a precursor or a large ligand, or was on Mo or a silicide.", "A random 162 steps were searched again on PET-MAD alone, about three times as hard and from another seed. In rev-vdW-DF2 its top was over 0.1 eV lower (about 14% of a typical barrier) in 24, and that much higher in 11. Only 10 of the lower ones were converged saddles that lead to the products, and those were at most 0.5 eV lower.", "As a test of the program alone, VASP made r²SCAN+rVV10 single points on the same structures for 1099 steps of smaller fragments without spin. Its barriers differed from our DFT code's by a mean 0.004 eV (0.6% of their mean size), and by at most 0.03."], "outcome": "The top is a saddle that was converged on DFT's forces, with a negative curvature along its mode. DFT relaxations from its two sides gave the structures before and after it. Those could stop at 0.05 eV/Å, so either may be a shelf and no true minimum.", "top_above_the_reactants_eV": {"rev-vdW-DF2": 1.27, "r²SCAN+rVV10": 1.36, "optB88-vdW": 1.4, "RPBE": 1.52, "range": "0.25 eV, 18% of their mean size (0.13 eV without RPBE)"}, "reaction_energy_eV": {"rev-vdW-DF2": -0.33, "r²SCAN+rVV10": -0.3, "optB88-vdW": -0.29, "RPBE": -0.11, "range": "0.22 eV, 85% of their mean size (0.04 eV without RPBE)", "signs": "agree"}, "rates": {"about": "By transition-state theory, at kT/h over the highest in free energy of the top and the two sides, with no tunnelling, diffusion or count of equivalent paths. Where two fragments meet, a constant is per site, and is to be multiplied by both coverages. The adsorbate's atoms vibrate harmonically on a rigid slab, with imaginary modes and those under 50 cm⁻¹ raised to that, which understates the entropy of what is loosely bound.", "°C": [200, 300, 400], "forward": {"rev-vdW-DF2_zero_point_change_to_the_top_eV": -0.06, "rev-vdW-DF2_prefactor_over_the_top_at_300_°C_per_s": "5.5e+12", "log10_rate_constant_per_s": {"rev-vdW-DF2": [-0.1, 2.1, 3.8], "r²SCAN+rVV10": [-1.1, 1.4, 3.1], "optB88-vdW": [-1.6, 1.0, 2.8], "RPBE": [-2.8, -0.1, 1.9], "range": [2.7, 2.2, 1.9], "range_without_RPBE": [1.5, 1.1, 1.0]}}, "backward": {"rev-vdW-DF2_zero_point_change_to_the_top_eV": -0.04, "rev-vdW-DF2_prefactor_over_the_top_at_300_°C_per_s": "3.7e+12", "log10_rate_constant_per_s": {"rev-vdW-DF2": [-4.1, -1.1, 0.9], "r²SCAN+rVV10": [-4.7, -1.7, 0.5], "optB88-vdW": [-4.9, -1.9, 0.3], "RPBE": [-4.4, -1.4, 0.7], "range": [0.8, 0.8, 0.6], "range_without_RPBE": [0.8, 0.8, 0.6]}}}, "in_rev-vdW-DF2": {"apart": {"SiI2CH3*": "Si to 1 Si", "CH3*": "C to 1 Si", "SiI2*": "Si to 2 Pt and 1 Si"}, "along_the_path": {"before": {"eV_against_the_top_on_the_structures_mesh": -1.0, "parting_C1–Si5_Å": 1.89, "bonded": "Si to 1 Pt; I to 1 Si (×2)"}, "top": {"eV_against_the_top_on_the_structures_mesh": 0.0, "parting_C1–Si5_Å": 2.19, "bonded": "C to 1 Si; Si to 1 Pt and 1 Si; I to 1 Si"}, "after": {"eV_against_the_top_on_the_structures_mesh": -1.53, "parting_C1–Si5_Å": 4.19, "bonded": "C to 1 Si; Si to 2 Pt; I to 1 Si"}}, "at_the_top": {"bonds_to_the_slab_Å": {"C1–Si(s)": [2.15], "Si5–Pt(s)": [2.38], "Si5–Si(s)": [2.65], "I7–Si(s)": [2.75]}, "own_bonds_Å": {"C1–H2": 1.1, "C1–H3": 1.11, "C1–H4": 1.11, "C1–Si5": 2.19, "Si5–I6": 2.5, "Si5–I7": 2.74}, "bader_charge_e": -0.09, "bader_charges_e": {"C1": -0.76, "H2": 0.07, "H3": 0.07, "H4": 0.08, "Si5": 1.15, "I6": -0.37, "I7": -0.31}, "work_function_eV": {"clean": 5.07, "with_it": 4.56}, "d_band_centre_of_the_bonded_atoms_when_clean_eV": -3.52, "largest_move_of_a_slab_atom_Å": 0.16, "wavenumbers_cm-1": "237i 23 31 33 44 66 95 157 183 216 242 366 402 592 705 1212 1345 1371 2853 2901 3034", "structure_Å": "C1 0.00 0.00 2.01; H2 -0.44 -0.98 2.25; H3 0.47 0.39 2.94; H4 -0.79 0.76 1.86; Si5 2.12 -0.16 1.49; I6 2.69 -1.98 3.11; I7 2.87 2.22 2.60; Si(s) 0.04 -0.06 -0.14; Pt(s) 2.40 0.19 -0.84; Si(s) 2.60 2.56 -0.12"}}, "run_times": ["a search for a fragment's poses with the learned potential PET-MAD (103 atoms): 489 s on 16 vCPUs (Intel Xeon).", "a search for a step's saddles with the learned potential PET-MAD (103 atoms): 1,904 s on 16 vCPUs (AMD EPYC).", "rev-vdW-DF2 search for a saddle and its ends in our DFT code, with the learned potential PET-MAD choosing the steps (103 atoms): 1,237 s on 16 vCPUs (AMD EPYC).", "rev-vdW-DF2 relaxation of a slab in our DFT code (96 atoms): 43 s on 16 vCPUs (AMD EPYC).", "rev-vdW-DF2 single point on a slab in our DFT code, with a search for lower electronic states, 3 runs (96 to 103 atoms): 25 to 1,216 s each on 16 vCPUs (AMD EPYC, Intel Xeon).", "r²SCAN+rVV10 single point on a slab in our DFT code, with a search for lower electronic states, 2 runs (96 to 103 atoms): 137 to 193 s each on 16 vCPUs (AMD EPYC).", "optB88-vdW single point on a slab in our DFT code, with a search for lower electronic states, 2 runs (96 to 103 atoms): 42 to 53 s each on 16 vCPUs (AMD EPYC).", "RPBE single point on a slab in our DFT code, with a search for lower electronic states, 2 runs (96 to 103 atoms): 25 to 30 s each on 16 vCPUs (AMD EPYC).", "searches for saddles and their ends with a learned potential, and not DFT (103 atoms): 23 s on one shared H100.", "rev-vdW-DF2 force constants of an adsorbate by finite differences in our DFT code, 2 runs (103 atoms): 528 to 619 s each on 16 vCPUs (AMD EPYC, Intel Xeon)."]}